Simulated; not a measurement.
{"formula": "Ca3SnTe4", "space_group": "P4/mmm", "property": "Seebeck coefficient against doping and temperature", "of": {"carriers": "electrons"}, "method": {"name": "Boltzmann equation at a constant relaxation time, on HSE06's bands with spin–orbit coupling, as our own script fitted them to its levels and r²SCAN's", "program": "The DFT code and BoltzTraP2 26.3.1", "known_error": "In our tests on 16 doped crystals with gaps under 1 eV in r²SCAN, it missed 66 measured coefficients by 20 μV/K in the median, and nine in ten by under 70. Our checks add no k-points between the lines that a note describes, so a value can occasionally be off by several times what they show, above all where many bands cross near an edge, as in a supercell."}, "notes": ["Each mass is that of one parabolic band with as many electrons and the same conductivity or Seebeck coefficient. Those are of the electrons alone, and count the undoped crystal's own among them.", "While one sign of carrier conducts, the coefficient depends on how the relaxation time changes with energy, and not on its length. The second set of values has scattering in proportion to the density of states, which in doped crystals missed measurements by more, nearly always falling short, and sometimes had the wrong sign.", "Doping only moves the Fermi level in the static crystal's bands, which is crude at 10²¹ per cm³. Phonon drag and polarons are left out, and whether the crystal can be so doped or so heated isn't calculated.", "The remaining notes are on the crystal's structure and ground state.", "Without spin–orbit coupling, a narrow gap in r²SCAN+rVV10 of a compound of Sb, Te, Hg or Tl can be too wide as well as too narrow.", "With spin–orbit coupling a gap in r²SCAN+rVV10 is usually too narrow, so it needn't be nearer the real one than the gap without."], "caution": "Some of these results are doubtful; see the notes after them.", "values": {"net_doping_per_cm3": [1e+18, 1e+19, 1e+20, 1e+21], "seebeck_coefficient_microvolt_per_K": {"300 K": [-382, -195, -66, null], "600 K": [-486, -292, -139, -46], "900 K": [-505, -366, -195, -67]}, "seebeck_coefficient_with_scattering_by_density_of_states_microvolt_per_K": {"300 K": [-323, -143, -18, null], "600 K": [-416, -223, -66, -25], "900 K": [-408, -282, -114, -32]}, "seebeck_coefficient_by_axis_microvolt_per_K": {"a": {"300 K": [-383, -195, -66, null], "600 K": [-486, -293, -139, -46], "900 K": [-505, -366, -195, -67]}, "c": {"300 K": [-330, -140, null, null], "600 K": [null, null, null, null], "900 K": [null, null, null, null]}}, "conductivity_over_relaxation_time_1e18_per_ohm_m_s": {"300 K": [0.2, 1.9, 14, null], "600 K": [0.17, 1.6, 14, 120], "900 K": [0.16, 1.5, 13, 120]}, "conductivity_over_relaxation_time_by_axis_1e18_per_ohm_m_s": {"a": {"300 K": [0.3, 2.9, 21, null], "600 K": [0.25, 2.4, 21, 180], "900 K": [0.24, 2.2, 20, 180]}, "c": {"300 K": [0.0074, 0.059, null, null], "600 K": [null, null, null, null], "900 K": [null, null, null, null]}}, "undoped_seebeck_coefficient_microvolt_per_K": {"600 K": 89, "900 K": 39}, "undoped_seebeck_coefficient_with_scattering_by_density_of_states_microvolt_per_K": {"600 K": 146, "900 K": 155}, "undoped_seebeck_coefficient_by_axis_microvolt_per_K": {"a": {"600 K": 92, "900 K": 40}, "c": {"600 K": null, "900 K": null}}, "undoped_conductivity_over_relaxation_time_1e18_per_ohm_m_s": {"600 K": 0.0024, "900 K": 0.063}, "undoped_conductivity_over_relaxation_time_by_axis_1e18_per_ohm_m_s": {"a": {"600 K": 0.0036, "900 K": 0.094}, "c": {"600 K": null, "900 K": null}}, "undoped_carriers_of_each_sign_per_cm3": {"600 K": 6300000000000000.0, "900 K": 1.9e+17}, "fermi_level_above_the_conduction_band_bottom_eV": {"300 K": [-0.05, 0.02, 0.15, null], "600 K": [-0.16, -0.04, 0.13, 0.5], "900 K": [-0.3, -0.12, 0.09, 0.49]}, "conductivity_mass_in_electron_masses": {"300 K": [0.14, 0.14, 0.2, null], "600 K": [0.17, 0.17, 0.2, 0.23], "900 K": [0.19, 0.19, 0.21, 0.24]}, "seebeck_mass_in_electron_masses": {"300 K": [0.42, 0.43, 0.48, null], "600 K": [0.47, 0.48, 0.59, 0.78], "900 K": [0.57, 0.57, 0.66, 0.77]}, "highest_power_factor_over_relaxation_time_1e10_W_per_m_K2_s": {"300 K": 12, "600 K": 38, "900 K": 69}, "doping_at_that_power_factor_per_cm3": {"300 K": 4e+20, "600 K": 4e+20, "900 K": 4e+20}, "seebeck_coefficient_at_that_power_factor_microvolt_per_K": {"300 K": -52, "600 K": -88, "900 K": -115}, "with_a_coefficient_of_at_least_100_microvolt_per_K": {"highest_power_factor_over_relaxation_time_1e10_W_per_m_K2_s": {"300 K": 7.8, "600 K": 36}, "doping_at_that_power_factor_per_cm3": {"300 K": 2e+19, "600 K": 3e+20}, "seebeck_coefficient_at_that_power_factor_microvolt_per_K": {"300 K": -155, "600 K": -101}}, "gap_of_these_bands_eV": 0.86}, "structure": {"cell": {"a": 4.486, "c": 12.738}, "sites": [["Ca", "1a", 0, 0, 0], ["Ca", "2h", 0.5, 0.5, 0.2498], ["Sn", "1b", 0, 0, 0.5], ["Te", "1c", 0.5, 0.5, 0], ["Te", "1d", 0.5, 0.5, 0.5], ["Te", "2g", 0, 0, 0.2499]], "relaxed_in": "r²SCAN+rVV10", "starting_structure": "a calculated one, made by putting other elements into a structure from the Materials Project or the Crystallography Open Database and relaxing it with the learned potential PET-OMat"}, "ground_state": {"method": "r²SCAN+rVV10", "program": "dft", "energy_above_hull_meV_per_atom": 12, "magnetic_order": "none"}, "notes_on_the_results": {"notes": ["The bands are r²SCAN's, corrected by a fit to HSE06's own levels at 38 k-points. Near the edges the fit misses a point that is left out of it by about 2 meV, on average.", "The bands have a gap of 0.86 eV, against a gap of 0.67 eV in r²SCAN with spin–orbit coupling. HSE06 was made self-consistent on a thin k-mesh, which can widen a narrow gap by about 0.05 eV.", "The sums count the calculated bands' states within 1.2 eV of the band edges, with BoltzTraP2's limit on the Fermi function's argument (fd._FD_XMAX) set to 60. For the second set, our script finds the mean squared velocity at each energy in bins of 0.005 meV, on up to eight randomly shifted k-meshes.", "BoltzTraP2 interpolated the bands from 440 k-points that symmetry leaves distinct, and misses further points near the edges by about 6 meV. The crystal's lattice planes lie up to 12.7 Å apart, so each k-point near a band edge was put on a line of 16 across the zone, at right angles to those planes. As a check, the sums were repeated with lines of half as many, and with a Fourier series that is smoother from one line to the next, each time with other random shifts. That changes the given tables of Seebeck coefficients and conductivities by 3% or less, with a coefficient's size taken as at least 86 μV/K and at most 500. Any that it changes by over 5%, or doesn't give, is null, as is an axis's coefficient wherever its conductivity is. So is any mass or power factor that rests on one, or itself changes by over 10%, or whose best doping isn't settled. The values along an axis are null wherever it conducts under 2% as well as the best, since the fit's errors of a few meV can exceed the bands' own dispersion along it.", "The undoped crystal's own electrons and holes change the coefficient by 10 μV/K or more up to 10¹⁸ per cm³ at 900 K, and the second set's often at heavier doping and lower temperature too. Those values hang on the gap, and on giving electrons and holes the same relaxation time.", "The undoped values hang on the gap, and the coefficient above all on the assumption that electrons and holes have the same relaxation time. At 600 K they hold only for a perfect crystal, since a real one's defects can outnumber so few carriers. At 300 K so few carriers cross the gap that they aren't given.", "A Seebeck coefficient is also null where the Fermi level would lie over 0.5 eV beyond the gap, which wasn't calculated.", "The values without an axis are for grains of all orientations side by side. It can conduct under 5% as well along c as it does at best, so the coefficient there is of little use, and a few carriers of the other sign can set it.", "The highest power factor is sought among the dopings of 10¹⁷ to 10²¹ per cm³ that give the coefficient the carriers' own sign, and leave the Fermi level within 0.5 eV of the gap. At 300 and 600 K its coefficient is under 100 μV/K in size, so the carriers' own conduction of heat would leave a poor thermoelectric."]}, "run_times": {"this_property": ["r²SCAN single point, 2 runs (8 atoms): 7 s (32 k-points) and 12 s (144 k-points) on 4 vCPUs (AMD EPYC).", "r²SCAN single point with band energies, 2 runs (8 atoms, 100 k-points): 11 s (bands at 4 k-points) and 20 s (bands at 69 k-points) on 4 vCPUs (AMD EPYC).", "r²SCAN+SOC single point with band energies, 6 runs (8 atoms, 100 k-points): from 9 s (bands at 6 k-points) to 37 s (bands at 87 k-points) on 16 vCPUs (AMD EPYC), summing to 2.3 min.", "Gaussian-process model of a hybrid's correction to the bands, 3 runs: 1 to 2 s each on 4 vCPUs, summing to 5 s.", "HSE06+SOC single point with band energies, 2 runs (8 atoms, 16 k-points, light settings): 51 s (bands at 14 k-points) and 81 s (bands at 18 k-points) on 16 vCPUs (AMD EPYC).", "r²SCAN+SOC single point with band energies, 2 runs (8 atoms, 100 k-points): 78 s (bands at 110 k-points) and 1.7 min (bands at 111 k-points) on 16 vCPUs (Intel Xeon).", "BoltzTraP2, band interpolation and Boltzmann transport, 3 runs (8 atoms, 4 bands): from 11 s (440 irreducible k-points) to 13 s (303 irreducible k-points) on 4 vCPUs (AMD EPYC), summing to 36 s.", "Together these used 2.1 vCPU-hours."]}}